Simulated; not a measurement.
{"formula": "ScPd2Si", "space_group": "Cmcm", "property": "optical response and colour of a metal", "method": {"name": "r²SCAN", "program": "dft", "known_error": "In our tests on 21 metals, its reflectance near 633 nm missed the measured one by 4 percentage points in the median, but by 19 to 28 in copper, TiN and AuAl₂, and in an earlier test by 38 in VN."}, "notes": ["The spectrum is that of independent particles, without local fields or spin–orbit coupling. The free electrons' damping isn't calculated, but taken as 0.1 eV. The transitions between bands are smeared by 0.1 eV, and their lifetimes, which would smooth peaks and dips, are left out.", "A reflectance is a flat surface's at normal incidence, and the colour is that of its mirror reflection in daylight. They and ε are means over polarisations. The film is free-standing and has that mean ε, and the sunlight is AM1.5G. The sphere is far smaller than the wavelength, and a value for a range is a mean over photon energy.", "The lowest plasmon is taken as the first energy at which ε₁ rises through zero with an ε₂ under 2, or under 5 if that zero is sharp. The strongest peak of energy loss can lie far higher. Over 8 eV ε₁ often grazes zero, so the plasmon can be many eV wide, and another zero could have counted. Its energy hasn't been tested against measurement."], "caution": "The crystal's structure or ground state is in some doubt; see the notes after the results.", "structure": {"cell": {"a": 3.653, "b": 9.874, "c": 7.049}, "sites": [["Sc", "4c", 0, 0.0483, 0.25], ["Pd", "8f", 0, 0.3592, 0.0522], ["Si", "4c", 0, 0.7664, 0.25]], "relaxed_in": "r²SCAN", "starting_structure": "a calculated one from the Open Quantum Materials Database"}, "values": {"unscreened_plasma_energy_of_free_electrons_eV": 3.86, "least_unscreened_plasma_energy_over_polarisations_eV": 2.87, "polarisation_of_plasmon_and_onset": "along a", "lowest_plasmon_eV": 16.91, "interband_onset_eV": null, "reflectance_percent": {"450 nm": 48, "550 nm": 51, "633 nm": 48, "650 nm": 49}, "permittivity_at_633_nm": {"ε1": 3.5, "ε2": 18}, "interband_ε2": {"0.5 eV": 25, "0.75 eV": 31, "1 eV": 28, "1.25 eV": 22, "1.5 eV": 23, "2 eV": 18, "3 eV": 13, "5 eV": 7.2}, "colour_CIELAB": {"L*": 76, "a*": -1, "b*": 2, "C*": 3}, "sunlight_absorbed_by_an_opaque_piece_percent": 46, "daylight_through_a_10_nm_film_percent": 25, "width_of_hyperbolic_range_eV": 0.0, "absorption_of_a_small_sphere_in_water_um2_per_um3": {"400 to 700 nm": 16, "700 to 1350 nm": 5.7}, "mean_interband_ε2_from_800_to_2500_nm": 26}, "ground_state": {"method": "r²SCAN", "program": "dft", "energy_above_hull_meV_per_atom": 12, "magnetic_order": "none"}, "notes_on_the_results": {"notes": ["The free electrons' plasma energy is 3.86 eV (5.2 along a, 2.9 along b and 3.0 along c). The plasmon is given for light polarised along a, where the crystal conducts best. That polarisation's ε₁ first rises through zero at 1.28 eV, but with an ε₂ of 17 that is too damped to count as a plasmon. The lowest zero that is sharp, or has little loss, is the plasmon at 16.91 eV.", "Up to 8 eV, the mean ε₂ of the transitions between bands has a local peak of 34 at 0.8 eV. For light polarised along a, the ε₂ of the transitions between bands is already over 1 at 0.3 eV, the lowest energy that is looked at, so no onset is given. A clear window, in which it stays under 1 just above the plasmon, is looked for only where the plasmon lies under 5 eV.", "At 633 nm, depending on the polarisation, it reflects 46% along a, 54% along b and 45% along c, a contrast of 9 points.", "The absorption of a small sphere of it in water has no strong, clear peak between 0.5 and 5 eV, but rises to 61 μm² per μm³ by 5 eV. The sphere's plasmon needs ε₁ near −3.5 and a small ε₂.", "From 4.23 eV to 5.26 eV, ε₁ is negative for one polarisation and positive for another, and that is the widest of several such stretches. But to count as hyperbolic it has to be larger in size than ε₂ in both, and no such range is 0.05 eV wide. Within that stretch it comes nearest at 5.08 eV, where ε is 0.18 + 8.4i along a, 0.37 + 6.5i along b and −0.83 + 7.2i along c.", "The remaining notes are on the crystal's structure and ground state.", "The crystal lies 12 meV per atom above another structure of this formula, one built by analogy with a form of LuPd₂Si, in space group Pnma."]}, "run_times": {"this_property": ["r²SCAN single point with independent-particle optics (8 atoms, 432 k-points, 216-point k-mesh for the optics, 122 bands, k·p interpolation between the k-points): 66 s on 4 vCPUs (AMD EPYC)."]}}